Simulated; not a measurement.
{"formula": "LuPtBi", "space_group": "F-43m", "property": "relaxed structure and ground state", "method": {"name": "vdW-DF-cx", "program": "VASP 6.6.1", "in_general": "The crystal is relaxed with density functional theory in VASP, a plane-wave PAW code, using vdW-DF-cx, a nonlocal van der Waals functional, with spin. DFT starts from a learned potential's guess (PET-MAD or PET-OMat) where that lies near the starting structure, and from the starting structure too where the guess goes far. A few collinear magnetic orders are tried wherever a moment survives, and the relaxation keeps the starting symmetry unless such an order lowers it. All this is at 0 K, for perfectly ordered crystals, without zero-point energy, spin–orbit coupling or a Hubbard U. VASP gives the energies, forces and stresses, and our own optimiser moves the atoms and the cell, with the stress corrected for the finite cutoff."}, "values": {"volume_Å3_per_atom": 23.88, "density_g_per_cm3": 13.42, "formation_energy_eV_per_atom": -0.96, "band_gap_eV": 0.0, "magnetic_order": "none"}, "structure": {"cell": {"a": 6.592}, "sites": [["Lu", "4a", 0, 0, 0], ["Pt", "4c", 0.25, 0.25, 0.25], ["Bi", "4b", 0.5, 0.5, 0.5]], "relaxed_in": "vdW-DF-cx", "starting_structure": "a calculated one from the Materials Project", "before_relaxation": {"space_group": "F-43m", "cell": {"a": 6.612}, "sites": [["Lu", "4a", 0, 0, 0], ["Pt", "4c", 0.25, 0.25, 0.25], ["Bi", "4b", 0.5, 0.5, 0.5]]}}, "notes_on_the_results": {"notes": ["Relaxed LuPtBi: space group F-43m, 3 atoms in the primitive cell, 23.88 Å³ per atom, 13.42 g/cm³", "Neighbours: Lu has 4 Pt at 2.85 Å and 6 Bi at 3.30 Å. Pt has 4 Lu at 2.85 Å and 4 Bi at 2.85 Å. Bi has 4 Pt at 2.85 Å and 6 Lu at 3.30 Å.", "Formation energy: −0.960 eV per atom, from hcp Lu (space group P6_3/mmc), fcc Pt (space group Fm-3m) and rhombohedral Bi (space group R-3m).", "Magnetism: no moments. No lower state came from starting with parallel spins.", "Band gap (vdW-DF-cx): none, as the valence and conduction bands overlap, by at least 0.18 eV. The density of states at the Fermi level, averaged over about 0.1 eV, is 0.05 per eV per atom."]}, "run_times": {"this_calculation": ["VASP, vdW-DF-cx single point, 3 runs (3 atoms, light settings): from 21 s (4×4×4 k-mesh, spin-polarised) to 30 s (7×7×7 k-mesh, spin-polarised) on 16 vCPUs, summing to 77 s.", "The learned potential PET-OMat, finite-difference Hessian to precondition DFT's relaxation, 2 runs (3 atoms): 6 to 8 s each on 4 vCPUs (AMD EPYC).", "VASP, vdW-DF-cx relaxation, 2 runs (3 atoms, 3 steps): 79 s (7×7×7 k-mesh) and 2.2 min (12×12×12 k-mesh) on 16 vCPUs.", "VASP, vdW-DF-cx single point with band energies (3 atoms, 9×9×9 k-mesh, bands at 280 k-points): 83 s on 16 vCPUs (AMD EPYC).", "Together these used 1.7 vCPU-hours."]}}